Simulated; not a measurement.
{"formula": "Si3C", "space_group": "P-4m2", "property": "barrier to an atom's migration", "of": {"atom": "Si", "mechanism": "vacancy", "path": "the easiest that leads in all three directions"}, "method": {"name": "r²SCAN in a supercell, on paths from nudged elastic bands in the learned potential PET-MAD", "program": "The DFT code, with UPET 0.3.1 and ASE 3.30 for the paths"}, "notes": ["The barrier is the least energy, above the lowest form of one isolated vacancy, at which the hops that were found join into one network in three directions. The energy to make the vacancy, its binding to other defects, and zero-point motion are left out.", "The supercell has 64 atoms and repeats every 10.0 Å, with the crystal's lattice held. The vacancy is neutral, since the crystal is a metal.", "The potential's own values come from structures that the learned potential PET-MAD relaxed and DFT didn't. The potential was trained on r²SCAN.", "Within one search, any second potential only recalculates the energies, with no atom moved, and its figures aren't given here.", "An element's sites are numbered in the order in which the structure lists them.", "Fixed settings of the search for hops, unless a run says otherwise: BFGS relaxes the defect's forms to 0.015 eV/Å or for 150 steps, whichever comes first. A band starts with 5 to 9 images between its ends, and has springs of 1 eV/Å² and the improved tangent. FIRE moves it to 0.3 eV/Å or for 25 steps, and then, with its top image climbing and looser limits for the others, to 0.04 eV/Å or for 80 steps. A band that passes a resting place is split there. A top image that hasn't settled is then moved on its own, by BFGS. A hop is given up if its ends relax to other places, if over 0.12 eV/Å is left on its top image, or if an atom jumps over 2.2 Å between images. In a larger cell BFGS relaxes each form and saddle to 0.01 eV/Å or for 110 steps, with a saddle kept from moving along its band. Any band still running 120 minutes into the search is stopped, and so is any relaxation at 180 minutes.", "Fixed settings of DFT's correction of a hop: it takes up to 10 quasi-Newton steps, which start from the potential's force constants and move no atom over 0.2 Å. They end once the next is predicted to change the energy by under 0.02 eV, or 0.06 after the last that is allowed, and that change is added. A saddle whose first forces reach 0.15 eV/Å (rms) is also tested by a step off it, if any step is left."], "caution": "Some of these results are doubtful; see the notes after them.", "structure": {"cell": {"a": 3.429, "c": 5}, "sites": [["Si", "1a", 0, 0, 0], ["Si", "2g", 0, 0.5, 0.297], ["C", "1c", 0.5, 0.5, 0.5]], "relaxed_in": "r²SCAN", "starting_structure": "an ordered model of a disordered alloy, made by putting other elements into a structure from the Materials Project or the Crystallography Open Database and relaxing it with the learned potential PET-OMat"}, "values": {"barrier_in_all_three_directions_eV": 3.04, "hops_calculated_in_DFT": [{"between": "Si2 and Si2", "length_Å": 3.16, "saddle_above_the_lowest_form_eV": 3.04}, {"between": "Si1 and Si2", "length_Å": 3.91, "direction": "in the bc plane", "saddle_above_the_lowest_form_eV": 3.31}], "neighbours_of_the_moving_atom": {"at_the_limiting_saddle": "1 C at 1.77 Å and 4 Si at 2.63 to 2.70 Å", "nearest_other_atom_there": "C at 2.89 Å", "nearest_C_there_had_they_not_moved": "1.26 Å", "nearest_C_when_it_is_on_its_lattice_site": "2 at 1.99 Å"}, "by_the_learned_potential_alone": {"barrier_in_all_three_directions_without_size_correction_eV": null, "energies_along_the_limiting_hop_without_size_correction_eV": [0.82, 1.48, 2.43, 2.86, 2.39, 1.48, 0.8], "limiting_hop_bows_by_Å": 0.3}}, "ground_state": {"method": "r²SCAN", "program": "dft", "energy_above_hull_meV_per_atom": 412, "magnetic_order": "none"}, "notes_on_the_results": {"notes": ["As the potential relaxes it in this supercell, without DFT, the vacancy is lowest at Si1. It is 0.82 eV higher at Si2.", "The path also needs 1 other kind of hop, with a lower saddle, which this calculation left to the potential.", "The barrier isn't corrected for the strain between the defect and its periodic copies, which is often worth 0.1 eV. The potential's correction, from a cell of 256 atoms (17.0 Å), wasn't applied, since its energies, on structures that it relaxed and DFT didn't, shift there against each other by up to 0.22 eV, which is more than strain would explain, so the cell's size may matter more than usual.", "On the potential's vacancy and saddle, r²SCAN found forces of 0.17 eV/Å (rms). Relaxing them in r²SCAN moved atoms by up to 0.07 Å. That took 1 step for the vacancy and 1 step for the saddle.", "The easiest path, which crosses the crystal in the ab plane, takes 1.75 eV, by a calculation that rests partly on structures which only the potential relaxed.", "The potential's own barrier has no value, since the vacancy's forms shift against each other by 0.22 eV between supercells of 64 and 256 atoms. Taken as they stand, its energies give 2.86 eV in this supercell.", "The search follows a limited number of forms and hops, and can miss a lower path. Of 7 candidate hops, 5 were followed to a saddle."]}, "run_times": {"this_property": ["The learned potential PET-MAD, relaxations and nudged elastic bands for a vacancy's hops (63 atoms, at least 5 paths, minima and saddles relaxed again with 255 atoms): 6.4 min on 16 vCPUs (AMD EPYC).", "The learned potential PET-MAD, finite-difference Hessian to precondition DFT's steps, 3 runs (63 atoms): 36 to 37 s each on 4 vCPUs (Intel Xeon), summing to 1.8 min.", "r²SCAN single point, 8 runs (63 atoms, 4×4×4 k-mesh): 21 to 61 s each on 16 vCPUs (AMD EPYC), summing to 5.8 min.", "Together these used 3.4 vCPU-hours."]}}